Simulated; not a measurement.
{"formula": "La2Cu2O5", "space_group": "Cc", "property": "electric field gradients and quadrupole couplings", "method": {"name": "r²SCAN+U (U = 3 eV on Cu)", "program": "dft", "known_error": "In our tests on 74 crystals, none a known magnet or with a U, 83 quadrupole couplings lay typically 10% from the measured ones, but small ones can be far off, and in four salts with nearly degenerate d orbitals Fe's Mössbauer splittings were mostly 1.6 to 3 times too large."}, "notes": ["The gradients are for atoms at rest. Vzz is the tensor's principal value of largest size. A coupling is the size of eQVzz/h, for the isotope's tabulated quadrupole moment Q (Stone, IAEA, INDC(NDS)-0833, 2021). A site's number counts its element's sites in the structure's order.", "The gradients are those of the magnetic state, whose order, uneven filling of the orbitals or slight distortion can give a site a gradient or an asymmetry that the structure's symmetry forbids. Where it makes a site's atoms differ, the largest is given. An NQR line leaves out the hyperfine field of that order, which would split it.", "The remaining notes are on the crystal's structure and ground state.", "In our tests on ten oxides and oxychlorides of divalent Cu, the gap in r²SCAN with a U missed measured ones by 0.4 eV on average, and was from 1.0 too narrow to 0.4 too wide.", "r²SCAN+U can choose the wrong magnetic order, or give one to a crystal that really has none.", "With a U, an order of the d orbitals can distort a crystal far more than it really does."], "caution": "Some of these results are doubtful; see the notes after them.", "values": {"sites": {"La1": {"Vzz_1e21_V_per_m2": -16.4, "asymmetry": 0.82, "isotope": "139La", "quadrupole_coupling_size_MHz": 81.9, "highest_NQR_line_MHz": 16.3}, "La2": {"Vzz_1e21_V_per_m2": -17.8, "asymmetry": 0.45, "isotope": "139La", "quadrupole_coupling_size_MHz": 88.9, "highest_NQR_line_MHz": 18.6}, "Cu1": {"Vzz_1e21_V_per_m2": -12.0, "asymmetry": 0.01, "Vzz_axis": "at 90° to its shortest bond (to O)", "isotope": "63Cu", "quadrupole_coupling_size_MHz": 63.9, "highest_NQR_line_MHz": 31.9}, "Cu2": {"Vzz_1e21_V_per_m2": 12.0, "asymmetry": 0.73, "Vzz_axis": "towards a neighbouring O", "isotope": "63Cu", "quadrupole_coupling_size_MHz": 63.8, "highest_NQR_line_MHz": 34.6}, "O1": {"Vzz_1e21_V_per_m2": 6.79, "asymmetry": 0.42, "isotope": "17O", "quadrupole_coupling_size_MHz": 4.2, "highest_NQR_line_MHz": 1.22}, "O2": {"Vzz_1e21_V_per_m2": 6.99, "asymmetry": 0.44, "isotope": "17O", "quadrupole_coupling_size_MHz": 4.33, "highest_NQR_line_MHz": 1.25}, "O3": {"Vzz_1e21_V_per_m2": 4.32, "asymmetry": 0.2, "isotope": "17O", "quadrupole_coupling_size_MHz": 2.67, "highest_NQR_line_MHz": 0.795}, "O4": {"Vzz_1e21_V_per_m2": -5.54, "asymmetry": 0.7, "isotope": "17O", "quadrupole_coupling_size_MHz": 3.43, "highest_NQR_line_MHz": 0.953}, "O5": {"Vzz_1e21_V_per_m2": 4.09, "asymmetry": 0.25, "isotope": "17O", "quadrupole_coupling_size_MHz": 2.53, "highest_NQR_line_MHz": 0.75}}}, "structure": {"cell": {"a": 17.548, "b": 5.352, "c": 5.332, "beta": 107.51}, "sites": [["La", "4a", 0, 0.2456, 0], ["La", "4a", 0.2249, 0.2533, 0.2355], ["Cu", "4a", 0.1126, 0.2503, 0.6165], ["Cu", "4a", 0.3627, 0.2112, 0.8295], ["O", "4a", 0.1074, 0.4655, 0.3268], ["O", "4a", 0.1182, 0.0311, 0.9031], ["O", "4a", 0.2533, 0.2741, 0.7628], ["O", "4a", 0.3628, 0.1749, 0.4472], ["O", "4a", 0.4719, 0.2769, 0.9874]], "relaxed_in": "r²SCAN+U (U = 3 eV on Cu)", "starting_structure": "a calculated one from the Materials Project"}, "ground_state": {"method": "r²SCAN+U", "program": "dft", "energy_above_hull_meV_per_atom": 72, "magnetic_order": "antiferromagnetic"}, "notes_on_the_results": {"notes": ["By Löwdin's projections, Cu1's d orbitals hold 9.31 electrons, and dxy + dx²−y² − (dxz + dyz)/2 − dz² is −0.58, with z along the axis of Vzz; Cu2's d orbitals hold 9.31 electrons, and dxy + dx²−y² − (dxz + dyz)/2 − dz² is +0.60, with z along the axis of Vzz. These counts move charge from anions to cations, so they compare only between sites with like neighbours, and to about 0.03 electron. A positive imbalance makes Vzz more positive, but uneven p orbitals, which aren't counted, often outweigh it.", "Where the asymmetry is near 1, Vzz's sign and axis say little.", "The remaining notes are on the crystal's structure and ground state.", "The crystal's relaxation began in space group Ima2 with 18 atoms in the primitive cell, and didn't keep that symmetry.", "Another structure of this formula, a measured one (COD 2005541) in space group Pbam, lies 54 meV per atom below the crystal.", "The pattern of the opposed spins is in doubt, since the order that was lowest in rougher runs seems to lack a change of structure by which the ground state gained.", "The electrons with a U may settle in several states, and this is the lowest that a search found in this cell."]}, "run_times": {"this_property": ["r²SCAN+U single point with electric field gradients (18 atoms, 200 k-points, spin-polarised): 86 s on 16 vCPUs (AMD EPYC).", "r²SCAN+U single point (18 atoms, 200 k-points, spin-polarised): 1.9 min on 16 vCPUs (AMD EPYC).", "Together these used 53 vCPU-minutes."]}}